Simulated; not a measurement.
{"formula": "Rb2CdP2Se6", "space_group": "P2_1/c", "property": "electric field gradients and quadrupole couplings", "method": {"name": "r²SCAN+rVV10", "program": "dft", "known_error": "In our tests on 74 crystals, 83 quadrupole couplings of various elements lay typically 10% from the measured ones, and within 25% four times in five, though small ones can be far off."}, "notes": ["The gradients are for atoms at rest. Vzz is the tensor's principal value of largest size. A coupling is the size of eQVzz/h, for the isotope's tabulated quadrupole moment Q (Stone, IAEA, INDC(NDS)-0833, 2021). A site's number counts its element's sites in the structure's order.", "The remaining notes are on the crystal's structure and ground state.", "The gap in r²SCAN+rVV10 is typically 20 to 30% too narrow, by our tests."], "caution": "Some of these results are doubtful; see the notes after them.", "structure": {"cell": {"a": 6.638, "b": 12.644, "c": 9.325, "beta": 125.24}, "sites": [["Rb", "4e", 0.2758, 0.1816, 0.5171], ["Cd", "2a", 0, 0, 0], ["P", "4e", 0.351, 0.5409, 0.3732], ["Se", "4e", 0.0446, 0.0713, 0.7331], ["Se", "4e", 0.2423, 0.6801, 0.4522], ["Se", "4e", 0.4707, 0.0729, 0.2587]], "relaxed_in": "r²SCAN+rVV10", "starting_structure": "a calculated one from the Materials Project"}, "values": {"sites": {"Rb": {"Vzz_1e21_V_per_m2": -2.36, "asymmetry": 0.92, "Vzz_axis": "at 32° to its shortest bond (to Se)", "isotope": "87Rb", "quadrupole_coupling_size_MHz": 7.63, "highest_NQR_line_MHz": 4.32}, "Cd": {"Vzz_1e21_V_per_m2": 6.38, "asymmetry": 0.37}, "P": {"Vzz_1e21_V_per_m2": 0.5, "asymmetry": 0.8}, "Se1": {"Vzz_1e21_V_per_m2": 44.8, "asymmetry": 0.34}, "Se2": {"Vzz_1e21_V_per_m2": 45.4, "asymmetry": 0.26}, "Se3": {"Vzz_1e21_V_per_m2": 44.6, "asymmetry": 0.44}}}, "ground_state": {"method": "r²SCAN+rVV10", "program": "dft", "energy_above_hull_meV_per_atom": 0, "magnetic_order": "none"}, "notes_on_the_results": {"notes": ["Where the asymmetry is near 1, Vzz's sign and axis say little."]}, "run_times": {"this_property": ["r²SCAN+rVV10 single point with electric field gradients (22 atoms, 60 k-points): 21 s on 16 vCPUs (AMD EPYC)."]}}